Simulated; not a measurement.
{"formula": "InBi", "space_group": "P4/nmm", "property": "band gap", "method": {"name": "HSE06, without phonons or spin–orbit coupling, but for the values that name the coupling", "program": "dft", "known_error": "In our tests HSE06 closed several narrow gaps, of up to 0.3 eV, and an optical one of 0.75 eV. A zero can also be false where the real crystal has a lower symmetry."}, "notes": ["The remaining notes are on the crystal's structure and ground state.", "A real form can lie above another if it is made at high pressure or temperature. DFT can also misrank two forms, as r²SCAN puts rutile above anatase, and hcp Co above bcc."], "caution": "The crystal's structure or ground state is in some doubt; see the notes after the results.", "values": {"band_gap_eV": 0.0, "band_gap_with_spin_orbit_eV": 0.0}, "structure": {"origin_choice": 2, "cell": {"a": 4.863, "c": 5.157}, "sites": [["In", "2a", 0.75, 0.25, 0], ["Bi", "2c", 0.25, 0.25, 0.3667]], "relaxed_in": "r²SCAN+rVV10", "starting_structure": "a measured one from the Crystallography Open Database"}, "ground_state": {"method": "r²SCAN+rVV10", "program": "dft", "energy_above_hull_meV_per_atom": 12, "band_gap_eV": 0.0, "band_gap_with_spin_orbit_eV": 0.0, "magnetic_order": "none"}, "notes_on_the_results": {"notes": ["When HSE06 is made self-consistent with spin–orbit coupling, there is still no gap.", "The remaining notes are on the crystal's structure and ground state.", "Its cell's c ends 8% longer than in the measured structure from which it began, which is beyond the usual error.", "The crystal lies 12 meV per atom above another structure of this formula, one from the Materials Project in space group F-43m.", "Spin–orbit coupling takes the ground state's density of states at the Fermi level from 0.23 to 0.16 per eV per atom."]}, "run_times": {"this_property": ["HSE06 single point with band energies (4 atoms, 128 k-points, bands at 5 k-points): 39 s on 16 vCPUs (Intel Xeon).", "r²SCAN+SOC single point with band energies (4 atoms, 250 k-points, with a search for the band edges): 26 s on 16 vCPUs (AMD EPYC).", "HSE06+SOC single point (4 atoms, 128 k-points): 2.0 min on 16 vCPUs (Intel Xeon).", "r²SCAN single point, 2 runs (4 atoms): 3 s (5×5×5 k-mesh) and 11 s (1,764 k-points) on 4 vCPUs (AMD EPYC).", "r²SCAN single point with band energies (4 atoms, 360 k-points, bands at 186 k-points): 16 s on 4 vCPUs (AMD EPYC).", "Together these used 52 vCPU-minutes."]}}